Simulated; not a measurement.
{"formula": "CaMg2As2", "space_group": "P-3m1", "property": "large polarons", "method": {"name": "r²SCAN, by Fröhlich's model and Feynman's solution of it, from the band masses, the Born charges and the vibrations at Γ", "program": "dft", "known_error": "In our tests on six simple semiconductors and halides, the electrons' coupling lay within 20% of the value that follows from measurements in five (listed by Devreese, arXiv:cond-mat/0004497) and was half of it in CuCl (whose measured phonon we took from memory), and holes, edges of d or f bands and compounds of Pb, Bi or Po weren't tested."}, "notes": ["Spin–orbit coupling is left out. Where the edge is made of the p, d or f levels of As, it can change a mass severalfold, and the other values change with the mass.", "Masses are in electron masses, at the polar phonons' energy from each band edge, and α is the Fröhlich coupling. The model leaves out short-range forces, which can trap a carrier whatever its α.", "The remaining notes are on the crystal's structure and ground state.", "The gap in r²SCAN is typically 20 to 30% too narrow, by our tests."], "values": {"electron_frohlich_coupling": 0.912, "electron_polaron_binding_meV": 30, "electron_polaron_mass_m_e": 0.5, "hole_frohlich_coupling": 0.784, "hole_polaron_binding_meV": 26, "hole_polaron_mass_m_e": 0.4, "mean_longitudinal_polar_phonon_meV": 33}, "structure": {"cell": {"a": 4.347, "c": 7.116}, "sites": [["Ca", "1a", 0, 0, 0], ["Mg", "2d", "1/3", "2/3", 0.3662], ["As", "2d", "1/3", "2/3", 0.7493]], "relaxed_in": "r²SCAN", "starting_structure": "a measured one from the Crystallography Open Database"}, "ground_state": {"method": "r²SCAN", "program": "dft", "energy_above_hull_meV_per_atom": 0, "magnetic_order": "none"}, "notes_on_the_results": {"notes": ["ε∞ is 7.67 and ε₀ is 14.0, and 1/ε∞ − 1/ε₀, as a mean over directions, is 0.0588. The longitudinal polar modes that screen most lie between 23 and 39 meV.", "Electrons, at M: the conductivity mass is 0.39, and α uses ⟨√m⟩² = 0.56. Summed over the polar modes, α is 0.91, and with a mean phonon of 33 meV the length √(ħ/2mω) is 14.4 Å. The polaron is bound by 30.1 meV, and its mass is 0.50. With the band's anisotropy, the coupling is taken to add to the polaron's mass as α = 1.29 would in a round band. By direction and band, the masses run from about 0.16 to 2.9 or more, so one mass stands for them only roughly.", "Holes, at Γ: the conductivity mass is 0.33, and α uses ⟨√m⟩² = 0.43. Summed over the polar modes, α is 0.78, and with a mean phonon of 33 meV the length √(ħ/2mω) is 16.4 Å. The polaron is bound by 26.0 meV, and its mass is 0.40. With the band's anisotropy, the coupling is taken to add to the polaron's mass as α = 1.13 would in a round band. By direction and band, the masses run from about 0.12 to 0.96 or more, so one mass stands for them only roughly."]}, "run_times": {"this_property": ["r²SCAN DFPT Γ-point phonons, permittivity and Born charges with their ground state (5 atoms, 144 k-points, 600-point k-mesh for the field's response in a reduced basis): 60 s on 16 vCPUs (AMD EPYC).", "r²SCAN single point with band energies, 2 runs (5 atoms, 108 k-points): 4 s (bands at 98 k-points) and 4 s (bands at 56 k-points) on 4 vCPUs (AMD EPYC).", "Together these used 17 vCPU-minutes."]}}